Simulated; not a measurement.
{"formula": "LiUBr2Cl4", "space_group": "C2", "property": "Bader charges", "method": {"name": "r²SCAN+rVV10, with Bader's analysis of the density", "program": "our DFT code", "known_error": "In our tests on over 100 crystals, our DFT code's and VASP's mean charges of an element differed by 0.01 e in the median, and by about 0.3 e at most, in perchlorates, where our DFT code's match a calculation with all the electrons."}, "notes": ["A Bader charge is not an oxidation state: in a salt it's usually smaller, and in an alloy it also counts how the atoms share the space.", "Our own script averages the atoms' charges, and gives any maximum of the density on a bond between two like atoms of a non-metal or metalloid to those atoms.", "The values leave out spin–orbit coupling.", "The remaining notes are on the crystal's structure and ground state.", "A partly filled 5f shell has several states in r²SCAN, and a calculation can end in one that is up to 0.1 eV per atom above the lowest, with another gap and another ranking of the magnetic orders.", "The ground state's moments on uranium are the spins alone, without the orbital moments that spin–orbit coupling brings. The real moments on uranium, and their order, may be quite different, or they may vanish.", "r²SCAN puts the filled 5f levels of uranium too high and the empty ones too low, so the real gap may be much wider than r²SCAN's, as it was by 1.5 to 2 eV in our tests of three dioxides.", "With spin–orbit coupling a gap in r²SCAN+rVV10 is usually too narrow, so it needn't be nearer the real one than the gap without.", "r²SCAN+rVV10 can choose the wrong magnetic order, or give one to a crystal that really has none."], "caution": "The crystal's structure or ground state is in some doubt; see the notes after the results.", "structure": {"cell": {"a": 6.539, "b": 11.123, "c": 6.533, "beta": 111.3}, "sites": [["Li", "2a", 0, 0, 0], ["U", "2b", 0, 0.1687, 0.5], ["Br", "4c", 0.2499, 0.9951, 0.7589], ["Cl", "4c", 0.2475, 0.3246, 0.7474], ["Cl", "4c", 0.2321, 0.1579, 0.2627]], "relaxed_in": "r²SCAN+rVV10", "starting_structure": "a calculated one, made by putting other elements into a structure from the Materials Project or the Crystallography Open Database and relaxing it with the learned potential PET-OMat"}, "values": {"mean_charges_e": {"Li": 0.91, "U": 2.43, "Br": -0.51, "Cl": -0.58}, "mean_basin_volumes_Å3": {"Li": 3.8, "U": 17.6, "Br": 36.1, "Cl": 31.8}}, "ground_state": {"method": "r²SCAN+rVV10", "program": "our DFT code", "energy_above_hull_meV_per_atom": 12, "magnetic_order": "antiferromagnetic"}, "notes_on_the_results": {"notes": ["The remaining notes are on the crystal's structure and ground state.", "The crystal's relaxation moved far from the starting structure.", "The crystal's strongest bonds, judged by their lengths, formed chains before its relaxation, and now form a three-dimensional network."]}, "run_times": {"this_property": ["Our DFT code, r²SCAN+rVV10 single point with Bader charges (16 atoms, 96 k-points, spin-polarised): 84 s on 16 vCPUs (Intel Xeon)."]}}